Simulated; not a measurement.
{"material": "amorphous Al₆₁Mg₃₁Si₈ oxide", "nominal_atomic_percent": {"Al": 25.58, "Mg": 13.0, "O": 58.07, "Si": 3.35}, "how_its_cells_were_made": "The learned potential PET-MAD-S 1.6 cooled 6 melts of about 101 atoms (starting temperature 2900 to 3700 K) at 63 to 82 K/ps, with its pressure corrected to DFT's, to 45% of their starting temperature, and then to 300 K in a few ps. VASP, in r²SCAN+rVV10 without spin, then relaxed each glass's atoms and volume at 0 K. Springs kept the hot anions from pairing. So fast a quench leaves more disorder than a real glass has, and the composition may really crystallise or unmix.", "cell": "Number 3 of 6. One cell's values scatter about the glass's.", "atoms_in_the_cell": {"Al": 26, "Mg": 13, "O": 58, "Si": 3}, "structure": {"method": "A learned potential's quench, last relaxed in r²SCAN+rVV10 by our DFT code.", "cubic_cell_side_angstrom": 10.293, "positions_angstrom": {"Al": [[9.67, 9.15, 9.85], [1.39, 2.6, 3.75], [5.24, 0.26, 3.89], [7.15, 5.26, 2.62], [7.77, 5.76, 5.55], [9.27, 7.56, 2.02], [4.51, 6.12, 1.45], [6.71, 9.81, 8.78], [3.77, 1.99, 9.37], [2.61, 10.02, 5.46], [7.44, 7.08, 8.26], [7.74, 0.38, 5.89], [9.85, 8.54, 7.12], [3.88, 2.83, 2.53], [6.67, 4.9, 10.01], [3.27, 4.7, 5.18], [9.14, 1.72, 9.4], [2.31, 9.55, 8.29], [2.51, 4.4, 0.79], [0.09, 5.35, 2.63], [3.76, 7.72, 3.67], [9.21, 3.25, 4.85], [5.34, 4.91, 7.32], [2.31, 4.53, 8.05], [6.69, 7.93, 3.47], [4.32, 6.96, 9.17]], "Mg": [[3.63, 9.22, 0.78], [1.51, 6.93, 10.12], [6.6, 2.27, 7.77], [3.93, 2.18, 6.27], [8.08, 2.75, 1.58], [6.72, 2.67, 4.32], [0.09, 5.81, 6.83], [5.17, 8.83, 6.5], [8.33, 0.22, 2.82], [1.41, 1.17, 0.61], [2.5, 7.05, 6.26], [9.71, 4.97, 9.97], [9.73, 8.14, 4.62]], "O": [[0.37, 2.33, 5.43], [0.92, 5.13, 1.1], [4.17, 0.48, 5.3], [7.58, 1.12, 8.95], [3.55, 6.36, 4.69], [5.55, 6.25, 0.01], [7.68, 2.18, 6.01], [2.37, 8.82, 4.09], [1.77, 0.83, 3.98], [0.56, 9.0, 8.51], [2.11, 2.6, 1.91], [2.78, 3.49, 9.57], [10.11, 9.55, 3.18], [7.88, 7.23, 4.56], [3.9, 4.51, 1.98], [6.55, 10.06, 7.01], [4.58, 1.97, 0.75], [1.96, 9.87, 1.61], [0.2, 6.98, 3.22], [3.19, 8.82, 6.78], [0.9, 5.49, 8.67], [6.97, 0.14, 4.29], [1.68, 0.43, 6.78], [7.85, 8.57, 2.29], [8.73, 5.78, 1.99], [2.63, 0.62, 9.44], [6.75, 4.15, 1.32], [7.23, 4.57, 4.22], [10.15, 7.81, 0.54], [5.17, 2.05, 3.43], [8.02, 5.82, 9.4], [5.92, 6.5, 2.67], [9.88, 0.48, 0.17], [1.96, 5.14, 6.31], [3.68, 7.6, 1.97], [6.08, 4.0, 8.62], [4.73, 1.77, 7.96], [8.53, 2.27, 3.44], [3.86, 5.76, 7.88], [4.89, 10.1, 2.2], [7.14, 1.07, 1.44], [3.04, 8.25, 9.38], [9.15, 4.7, 5.88], [3.16, 5.96, 0.11], [6.58, 6.0, 6.82], [9.18, 9.69, 5.99], [4.69, 3.98, 6.0], [0.2, 3.93, 3.59], [8.13, 8.74, 9.05], [9.17, 3.16, 0.06], [0.7, 7.67, 6.09], [5.74, 7.93, 8.31], [2.95, 3.28, 4.22], [5.47, 10.0, 10.07], [10.16, 1.97, 8.03], [2.25, 2.86, 7.2], [5.21, 8.56, 4.34], [8.83, 7.1, 7.16]], "Si": [[1.41, 9.79, 3.09], [0.96, 1.92, 6.9], [5.64, 0.72, 1.05]]}}, "density": {"method": "The volume that VASP's r²SCAN+rVV10 gave after the learned potential's quench.", "known_error": "It was 4% from the measured density (root mean square) in 45 oxide glasses and dense films.", "g_per_cm3": 3.09}, "thermal_conductivity": {"method": "Calculated by the harmonic theory of Allen and Feldman, in r²SCAN+rVV10 without spin, by our plane-wave PAW DFT code. That relaxed the cell's atoms again at its volume, to 0.003 eV/Å, and found its force constants by perturbation theory, at 500 eV and Γ. They were interpolated to 4×4×4 wavevectors, with the long-ranged forces of the Born charges. A mode's diffusivity sums its couplings to the others by the heat flux, and we gave that sum's delta function a Gaussian's standard deviation of 1.5 meV, which is four spacings of the lower half of the modes. The modes have Bose–Einstein statistics, and the structure is frozen at every temperature. Anharmonicity, the long free paths of sound waves, any electrons' heat and a film's interfaces are left out.", "known_error": "It usually reads low, and it failed its check on films. For about 55 bulk oxide glasses at room temperature, it gave a median 0.8 of the measured value, and 0.65 to 1.1 for eight in ten. About a quarter of those were measured as diffusivities, which we multiplied by our own heat capacities. For 19 oxide and nitride films the median was 0.8 too, but that range was 0.5 to 1.6, and it predicted the changes between one laboratory's films no better than assuming none. In–Zn and In–Ga–Zn oxides read 0.45 to 0.75, and no oxide of Hf or Zr could be checked. Other temperatures are nearly unchecked, and the cold values can be much lower still, as Si₃N₄'s was at 100 K.", "cautions": ["Some of these results are doubtful; see the notes after them."], "at_300_k_w_per_m_k": 1.53, "along_x_y_and_z_at_300_k_w_per_m_k": [1.44, 1.65, 1.49], "by_temperature_w_per_m_k": {"100 K": 0.632, "150 K": 0.97, "200 K": 1.22, "250 K": 1.4, "300 K": 1.53, "400 K": 1.69, "500 K": 1.79, "600 K": 1.84}, "notes_on_the_results": {"cautions": ["In this cell, halving or doubling the Gaussian changes the value at 100 K by 17%."]}}, "dielectric_response": {"method": "Perturbation theory in r²SCAN+rVV10 by our DFT code, on a shifted 2×2×2 mesh, with the ions' part from the harmonic modes at Γ. One soft mode can dominate that part in a cell.", "known_error": "These weren't themselves checked against measurements. In 356 oxide cells both constants were a median 2% above those of a method in VASP, whose static constant erred by about 25% against measured oxides. That one was 1.6 to 1.8 times too high for five of nine films with much La or Zr, and only 0.4 to 0.6 of the four highest measured constants, those of Nb₂O₅, SrTa₂O₆, LaLuO₃ and a bismuth borate.", "electronic_dielectric_constant": 2.79, "static_dielectric_constant": 12.9, "mean_born_charges_e": {"Al": 2.71, "Mg": 2.0, "O": -1.83, "Si": 3.12}}, "run_times": ["r²SCAN+rVV10 relaxation, perturbation theory with a field and Allen–Feldman sums in our DFT code (100 atoms): 397 s on 16 vCPUs (AMD EPYC)."]}